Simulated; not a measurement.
{"formula": "CeCu2Si2", "space_group": "I4/mmm", "property": "magnetic ground state among collinear orders", "method": {"name": "r²SCAN", "program": "dft", "known_error": "On compounds of Ce, Yb and the actinides in our tests, it told rightly whether a magnet has a net moment or is an antiferromagnet in 29 of 41, and gave moments to 30 of 43 that have no magnetic order."}, "notes": ["The moments are spins alone, and a site's is that within a sphere whose radius is about 0.4 of its atom's shortest bond.", "r²SCAN leaves the 4f electron of trivalent Ce at the Fermi level, which can make an insulator a metal. A partly filled 4f shell has several states in r²SCAN, and a calculation can end in one that is up to 0.1 eV per atom above the lowest.", "r²SCAN can give a metal moments that are too large, or that the real one lacks, and can choose the wrong order.", "The moment on Ce is the spin alone, without the orbital moment, which opposes the spin and is usually larger."], "caution": "Some of these results are doubtful; see the notes after them.", "structure": {"cell": {"a": 4.065, "c": 9.925}, "sites": [["Ce", "2a", 0, 0, 0], ["Cu", "4d", 0, 0.5, 0.25], ["Si", "4e", 0, 0, 0.3789]], "relaxed_in": "r²SCAN", "starting_structure": "a measured one from the Crystallography Open Database"}, "values": {"magnetic_order": "antiferromagnetic", "kind_of_order_is_decided_in_this_method": true, "net_moment_μB_per_formula_unit": 0.0, "site_moments_μB": {"Ce": [0.8, -0.8]}, "list_of_orders": [{"order": "the ground state's order (spins opposed in half of the Ce–Ce pairs at 4.06 Å and 2/3 at 5.74 Å)", "energy_meV_per_magnetic_atom": -98}, {"order": "spins opposed in all of the Ce–Ce pairs at 4.06 Å and 1/3 at 5.74 Å", "energy_meV_per_magnetic_atom": -90}, {"order": "spins opposed in none of the Ce–Ce pairs at 4.06 Å and 2/3 at 5.74 Å", "energy_meV_per_magnetic_atom": -90}, {"order": "parallel spins", "energy_meV_per_magnetic_atom": 0}]}, "measured": ["The measured ordered moment of its Ce atoms is about 0.1 μB, at a low temperature, by neutron diffraction, in crystals that order, where others only superconduct (Stockert et al., “Competition between antiferromagnetism and superconductivity in CeCu₂Si₂”). In Ce the orbital moment opposes the spin and is often the larger, so the measured moment can't be compared with a calculated spin, and any nearness of the two is chance. The order that was measured isn't listed here, so this moment says nothing for or against the calculated order.", "An ordered moment that is measured by neutrons includes the orbital part, and in an antiferromagnet is lowered by zero-point fluctuations of the spins, while a calculated one is the spin within a sphere."], "ground_state": {"method": "r²SCAN", "program": "dft", "energy_above_hull_meV_per_atom": 0}, "notes_on_the_results": {"notes": ["By their coarse meshes of k-points, the list's energies can be several meV off.", "Spins are opposed in half of the Ce–Ce pairs at 4.06 Å and in 2/3 at 5.74 Å. The spins form alternating (101) layers, 3.8 Å apart.", "This is the lowest state found from six collinear starts. The list's distances and energies, per Ce, are from rougher runs with fewer k-points, on the structure relaxed from parallel spins. With the two compared states relaxed and with the full k-points, this state lies 9.5 meV per Ce below parallel spins. The list leaves out further states, from −0.6 up.", "The list's differences are far larger than the final runs', so its states probably have other fillings of the orbitals, and those differences aren't couplings of the spins."]}}